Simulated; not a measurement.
{"property": "migration barrier of a dopant or an impurity", "host": "GaP", "host_structure": "zinc-blende", "guest": "Co", "defect": "interstitial Co", "charge": 1, "unpaired_electrons": 2, "choice_of_charge": "A rough first look in r²SCAN tried the charges +3, +2, +1 and 0. This one was taken as the lowest of those over part of the gap. It needn't be the stable one at a given Fermi level.", "definition": "The highest point of the lowest path that was found on which the guest can travel without end in at least one direction, counted from the defect's lowest form (a form is a relaxed local minimum), at a fixed charge and spin. As for diffusion in equilibrium, the path needn't pass through that form, though a guest that starts there has to get out of it first. The guest may take a host atom's site while that atom stays beside it (within 3.3 Å for the lowest form, unless the path has a lower one, and about 4.7 Å on the way, or 0.3 Å more in the larger cell). It leaves out the energy to form the defect, and any trapping at others.", "method": "Plane-wave PAW DFT in our DFT code, on the host's r²SCAN lattice, with the supercell fixed and all atoms free. Forms were relaxed from many starts and joined by climbing-image elastic bands, in r²SCAN at 420 eV, in 64 sites with 2×2×2 k-points. The search then went on from its low forms and hops in 216 sites with one mean-value k-point. In all it took 99 relaxations and 42 bands in r²SCAN. r²SCAN's barrier is from single points on the deciding structures, at 520 eV with 2×2×2 k-points. HSE06's adds to each of those the change from r²SCAN to HSE06 in the 64-site cell, where both relaxed the forms and the bands. HSE06 had no search of its own. The number of unpaired electrons was held, and a path on which it changes could be lower. A charged cell has a uniform background, and no correction, which would nearly cancel in a barrier. There is no zero-point, thermal, spin–orbit or added dispersion term.", "known_errors": "Against measured barriers of interstitials, r²SCAN missed 13 in covalent semiconductors, mostly silicon, by 0.11 eV on average (at worst 0.75 too low); 5 of H, Li and He in TiO₂, SnO₂ and In₂O₃ by 0.42 eV on average (at worst 1.15 too low); and 10 loosely measured ones, most in nitrides, by 0.43 eV on average (at worst 1.15 too low). HSE06 did about as well. None was of a halogen or in HfO₂, ZrO₂ or Al₂O₃, and a measured barrier can include trapping or be along a harder direction. The search can miss a lower form or path. A second one, with other random starts and twice the effort, moved 3 of 97 barriers by over 0.1 eV. VASP, on the same structures, came within 0.02 eV of 18 r²SCAN barriers of closed-shell defects in hosts with a gap, on average, and 0.11 at worst.", "migration_barrier_eV": {"r2SCAN": 0.59, "HSE06": 0.67}, "r2SCAN_barrier_is_for_travel": "in all three dimensions", "directions": {"about": "These are r²SCAN's as relaxed, and those by extent count from form A. Directions and planes are in the conventional cell, and stand for their equivalents, which together may span more dimensions than one path does. All but the lowest had a lighter search, and so are upper bounds.", "r2SCAN_barriers_by_extent_of_travel_eV": {"in all three dimensions": 0.58}}, "path": {"about": "Structures and energies here are r²SCAN's as relaxed, before the final single points, and energies count from form A. A letter stands for all of a form's copies by symmetry, and a hop may be taken either way. Up to five of the lowest forms are listed, with those on the path. Other atoms than those named may lie well off their sites.", "forms": {"A": {"r2SCAN_energy_eV": 0.0, "is": "Co between the sites. Nearest to the guest are 4 Ga at 2.49 Å and 6 P at 2.71 Å."}, "B": {"r2SCAN_energy_eV": 0.12, "is": "Co between the sites. Nearest to the guest are 4 P at 2.38 to 2.40 Å and 6 Ga at 2.78 to 2.80 Å."}, "C": {"r2SCAN_energy_eV": 0.32, "is": "Co between the sites. Nearest to the guest are 3 P at 2.26 to 2.31 Å and 3 Ga at 2.42 to 2.50 Å."}}, "hops": [{"hop": 1, "between": ["A", "B"], "largest_moves": "Co by 2.4 Å", "r2SCAN_energies_along_it_eV": [0.0, 0.58, 0.33, 0.31, 0.24, 0.12], "is_the_highest": true, "its_moments_or_occupations_change_on_the_way": true}], "a_sequence_of_hops_that_repeats": [1, 1], "at_the_highest_saddle": "Nearest to the guest are 1 Ga at 2.30 Å, 3 P at 2.33 to 2.45 Å and 2 Ga at 2.50 Å."}, "r2SCAN_as_relaxed_by_sites_in_the_supercell_eV": {"64": 0.59, "216": 0.58, "64, for the larger cell's form and saddle": 0.59}, "structures": {"about": "The cells are the host's r²SCAN ones. The atoms are those within 4.5 Å of the guest, in Å from it, as r²SCAN relaxed them. The saddle needn't lie beside the lowest form.", "space_group": "F-43m (216)", "conventional_cell_ang": [[5.451, 0.0, 0.0], [0.0, 5.451, 0.0], [0.0, 0.0, 5.451]], "supercell_ang": [[0.0, -16.353, 0.0], [-16.353, 0.0, 0.0], [0.0, 0.0, -16.353]], "lowest_form": ["Co 0.00 0.00 0.00", "Ga -1.44 -1.44 -1.43", "Ga 1.43 1.44 -1.44", "Ga 1.44 -1.44 1.44", "Ga -1.44 1.44 1.44", "P 0.00 0.00 -2.71", "P 2.71 0.00 0.00", "P 0.00 -2.71 0.00", "P -2.71 0.00 0.00", "P 0.00 2.71 0.00", "P 0.00 0.00 2.71"], "highest_saddle": ["Co 0.00 0.00 0.00", "Ga 0.91 -1.91 0.92", "P 2.24 -0.31 -0.57", "P -0.57 -0.31 2.24", "P -0.52 2.34 -0.52", "Ga 0.93 1.07 -2.06", "Ga -2.06 1.07 0.93", "Ga -1.88 -1.67 -1.88", "P -0.53 -3.09 -0.53", "P -0.52 -0.34 -3.29", "P -3.29 -0.34 -0.52", "Ga 3.58 1.04 0.84", "Ga 0.84 1.04 3.58", "P 2.20 2.38 2.20", "Ga 0.84 3.74 0.84", "Ga 3.56 -1.74 -1.91", "Ga -1.91 -1.74 3.56", "P 2.27 -3.13 2.27"]}, "warnings_in_any_run_including_those_set_aside": {"cutoff_below_recommended": "The cutoff of 420 eV is below the recommended 500 eV.", "changed_orbitals": "An atom's p, d or f electrons moved to other orbitals or atoms between two SCF runs.", "neb_electronic_states": "The barrier may be based on energies from two different electronic states.", "barrier_in_doubt": "The barrier may be inaccurate.", "neb_end_point": "The last end point is at least 0.187 eV higher than another geometry on the same side of the energy maximum, so the barrier from this end point is underestimated."}, "run_times": ["a first look at one charge, with several r²SCAN relaxations side by side, in our DFT code (65 atoms): 1,391 s on 16 vCPUs (AMD EPYC).", "a stretch of the search, which is many r²SCAN relaxations and elastic bands, in our DFT code, 10 runs (65 atoms): 5,187 to 8,611 s each on 16 vCPUs (AMD EPYC).", "r²SCAN single point, in our DFT code, 4 runs (65 atoms): 30 to 74 s each on 16 vCPUs (AMD EPYC).", "a stretch of the search, which is many r²SCAN relaxations and elastic bands, in our DFT code (217 atoms): 6,217 s on 32 vCPUs (AMD EPYC).", "r²SCAN single point, at the higher cutoff and on the finer mesh, in our DFT code, 3 runs (217 atoms): 510 to 785 s each on 16 vCPUs (AMD EPYC).", "r²SCAN single point, at the higher cutoff and on the finer mesh, in our DFT code, 2 runs (217 atoms): 632 to 679 s each on 32 vCPUs (AMD EPYC).", "relaxations in r²SCAN and then in HSE06, in our DFT code, 2 runs (65 atoms): 421 to 798 s each on 16 vCPUs (AMD EPYC).", "elastic bands in r²SCAN and then in HSE06, with their ends' relaxations, in our DFT code (65 atoms): 2,351 s on 16 vCPUs (AMD EPYC).", "elastic bands in r²SCAN and then in HSE06, with their ends' relaxations, in our DFT code, 2 runs (65 atoms): 1,827 to 3,708 s each on 32 vCPUs (AMD EPYC, Intel Xeon).", "HSE06 single point, in our DFT code (65 atoms): 677 s on 16 vCPUs (AMD EPYC)."]}